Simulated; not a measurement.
{"formula": "Ca2TiO4", "space_group": "Pnma", "property": "point defect", "of": {"defect": "O vacancy", "site": ["O", "4c", 0.0479, 0.25, 0.7152]}, "method": {"name": "r²SCAN supercell at one k-point, searched from several starting structures in PBEsol, corrected for its size, and set against HSE06's band edges", "program": "VASP 6.6.1, with our DFT code for the band edges and the permittivity, and pydefect 0.10.1 for the correction", "known_error": "Seven anion vacancies' levels were 0.6 eV from measured ones on average; formation energies were 0.5 eV off for Schottky and Frenkel pairs, nearly all in halides, and a like calculation of neutral oxygen vacancies was 0.8 eV off."}, "notes": ["Only the nearest neighbours are listed, so longer bonds may be left out. In such a compound of Ti, HSE06's gap may be too wide as well as too narrow, and the levels' depths err with it. The edges' error also passes into the formation energies of charged states, and of those with a shallow or localised carrier.", "The remaining notes are on the crystal's structure and ground state.", "In a wide-gap oxide of Ti, V, Nb, Ta, Mo or W, the gap in r²SCAN is typically 0 to 15% below the measured edge of absorption, by our tests."], "caution": "Some of these results are doubtful; see the notes after them.", "values": {"host_band_gap_eV": 5.83, "stable_charges": [2, 1, 0], "further_charges_may_be_stable": true, "transition_levels": [{"charges": "+2/+1", "above_valence_band_eV": 3.04, "below_conduction_band_eV": 2.79}, {"charges": "+1/0", "above_valence_band_eV": 3.63, "below_conduction_band_eV": 2.2}], "formation_energy_with_fermi_level_at_valence_band_top_eV": {"+2": -5.34, "+1": -2.3, "0": 1.33}, "formation_energy_with_fermi_level_in_mid_gap_eV": 0.49, "growth_for_these_energies": {"favours_the_defect": "most", "chemical_potentials_from_elements_at_0_K_eV": {"O": -5.22}, "in_equilibrium_with": ["solid CaO from the Materials Project", "solid TiO from the Materials Project"]}, "opposite_growth": {"chemical_potentials_from_elements_at_0_K_eV": {"O": -1.1}, "in_equilibrium_with": ["O₂ gas at 1000 K and 1 bar"], "adds_to_formation_energy_eV": 4.12}, "unpaired_electrons": {"+2": 0, "+1": 1, "0": 0}, "capture_of_a_carrier": {"charge_before": 1, "captures": "hole", "zero_phonon_line_eV": 3.04, "relaxation_energy_eV": 2.21, "mean_phonon_energy_meV": 35, "huang_rhys_factor": 63.2, "classical_barrier_to_nonradiative_capture_eV": 0.08, "emission_peak_if_radiative_eV": null, "emission_width_at_300_K_eV": null}}, "structure": {"cell": {"a": 11.356, "b": 6.754, "c": 5.39}, "sites": [["Ca", "4a", 0, 0, 0], ["Ca", "4c", 0.2223, 0.25, 0.4929], ["Ti", "4c", 0.4038, 0.25, 0.9351], ["O", "4c", 0.0479, 0.25, 0.7152], ["O", "4c", 0.4071, 0.25, 0.2755], ["O", "8d", 0.1633, 0.5397, 0.2802]], "relaxed_in": "r²SCAN", "starting_structure": "a guess, made by putting other elements into another crystal's structure, and relaxing or resizing it with learned potentials"}, "ground_state": {"method": "r²SCAN", "program": "our DFT code", "energy_above_hull_meV_per_atom": 0, "magnetic_order": "none"}, "notes_on_the_results": {"notes": ["Charges from +2 to 0 were calculated, in a supercell of 112 atoms whose images lie 12.7 Å apart. There, at one mean-value k-point, away from Γ, VASP relaxed eight defect structures with PBEsol, and then, with r²SCAN, the best at each charge that the defect held. A relaxation stops, often at its first step in the second functional, once it is predicted to gain under 4 meV more in the first or 8 meV in the second, and that gain is counted. One that runs out of steps may have up to 50 meV left. The size correction (after Kumagai and Oba) uses a static permittivity of 8.2 to 8.6 by axis. Of three sites it is on the one that is lowest at a charge of +2, by 0.92 and 1.24 eV in PBEsol. Its other charges were started only there, and on another site its levels may differ.", "Aligned by the mean electrostatic potential, HSE06's valence-band top lies 0.69 eV below r²SCAN's, and its conduction-band bottom 0.40 eV above r²SCAN's, whose gap is 4.74 eV with the supercell's settings. Unless it is said below, a deep level stays put while those edges move, so its depth changes by that edge's shift.", "At a charge of +2, one Ti atom nearby moves 1.3 Å away from the site, and then has 3 O at 1.78 to 1.80 Å. At a charge of +1, with one unpaired electron and 75% of the atoms' spin on one Ti, its nearest Ti (at first 1.83 Å away) moves about 0.2 Å outwards. At a charge of 0, its nearest Ti (at first 1.83 Å away) moves about 0.15 Å outwards.", "At a charge of +1 the defect can capture a hole from the valence-band top, which frees 3.04 eV. The atoms then move, by 8.3 amu^½ Å in mass-weighted distance, and give 2.21 eV to phonons, so the emission peaks at 0.83 eV. Of that relaxation, 0.48 eV is the correction for the cell's size, mostly for the ions' polarisation beyond it. The motion and its forces are only those within the cell. By the forces that set off that motion, the phonons' mean energy is 35 meV, and so the Huang–Rhys factor is 63. That makes the band 0.65 eV wide at half its height in the cold, and 0.85 eV at 300 K. The two states' parabolas cross 0.08 eV up, which is the classical barrier to capture without light. Any error in HSE06's gap passes into these energies. Stiff modes rule the phonons' mean energy, so the Huang–Rhys factor is a lower bound. By these energies so much of what the capture frees goes to phonons that it would hardly give light, so its peak and width are only for information. The hole is taken from its band's edge, though by this method it first traps itself in this crystal, by 0.49 eV, which would lower the zero-phonon line by as much. In our tests in GaN, this method's emission peaks were 0.15 to 0.9 eV too low.", "No run was made at a negative charge, since the search stops where PBEsol shows no level of the defect's own for more electrons, so such a state isn't ruled out.", "O₂ is taken as no richer than at 1000 K and 1 bar, and all else is at 0 K. With the Fermi level less than 2.67 eV above the valence-band top its energy is below zero, so it would form until it had pushed the Fermi level back."]}, "run_times": {"this_property": ["Our DFT code, r²SCAN single point (28 atoms, 24 k-points): 15 s on 4 vCPUs (AMD EPYC).", "Our DFT code, HSE06 single point (28 atoms, 18 k-points): 84 s on 16 vCPUs (AMD EPYC).", "Our DFT code, r²SCAN single point with band energies (28 atoms, 64 k-points, bands at 4 k-points): 12 s on 16 vCPUs (AMD EPYC).", "Our DFT code, r²SCAN DFPT Γ-point phonons, permittivity and Born charges with their ground state (28 atoms, 24 k-points, further k-points of its own for the field's response): 58 s on 16 vCPUs (AMD EPYC).", "pydefect, finite-size charge corrections, 10 runs: 2 to 3 s each on 4 vCPUs (AMD EPYC), summing to 24 s.", "Its runs, timed or not, include those on the perfect crystal, and any on an element, but not those behind its hull of competing phases."]}}